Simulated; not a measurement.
{"material": "amorphous Ge₃₀Te₇₀", "family": "selector and phase-change alloys", "design": {"base": "Te", "second": "Ge", "second_percent": 30, "third": null, "third_percent": 0, "fourth": null, "fourth_percent": 0}, "nominal_atomic_percent": {"Ge": 30.0, "Te": 70.0}, "method": "One cell of this glass, which learned potentials quenched from the melt and DFT then relaxed. One cell's values scatter about the glass's. The melts were cooled under a load, which was chosen to bring six trial glasses near their measured densities. So fast a quench leaves more disorder than a real glass has, and the composition may really crystallise or unmix. VASP then calculated the cells in r²SCAN+rVV10 at one k-point, without spin. A cell counts as relaxed if no force is over 0.15 eV/Å. A learned potential proposes how the ions follow a strain or a field, and directions in which it slides are pinned. That can leave one cell's modulus a fifth too high. The moduli are Voigt's averages, an upper bound. Neighbours are counted within 0.4 Å of the sum of their covalent radii but not across four-membered rings, and their means are over the atoms. The mean bond length averages each kind of bond's median. The formation energy is from the elements' crystals and molecules, whose runs had their own cutoff and k-meshes, with no correction. The electrons' responses are plain r²SCAN's. The spectrum is of independent electrons on a finer mesh, with the empty bands raised by HSE06's shift. Tauc's line is fitted where α is 100,000 to 400,000 per cm. The index is at 1550 nm, from that spectrum alone. The index leaves out the defects' absorption, below the Tauc gap or under 0.25 eV in r²SCAN. A nearly gapless cell's index can be a fifth from the others'.", "check_against_measurements": {"summary": "Against measurements on chalcogenide films and glasses, this method's mean error, and its root-mean-square error in a change, were: density 3% low and 4% (32 cases, and 1 with no value); Young's modulus 14% low and 20% (32 cases); index 7% high and 11% (18 cases); dielectric constant κ 4% high and 24% (8 cases, and 2 with no value); Tauc gap 22% low and 29% (27 cases). Over amorphous materials of all sorts, they were 1% high and 2% for 50 bond lengths, and 1% high and 13% for 53 coordination numbers. Between like materials the Tauc gap did no better than predicting no change. There were too few cases to judge dielectric constant κ. No formation energy or thermal conductivity was compared.", "properties": {"density": {"bar": "met", "least_change_taken_as_resolved": "10%"}, "Young's modulus": {"bar": "missed, with an error in a change of 20%, against a bar of 13% and 44% for predicting no change", "least_change_taken_as_resolved": "22%"}, "refractive index": {"bar": "missed, with an error in a change of 11%, against a bar of 3.5% and 22% for predicting no change", "least_change_taken_as_resolved": "13%"}, "mean bond length": {"bar": "missed, with an error in a change of 2.7% among films, against a bar of 2% and 22% for predicting no change", "least_change_taken_as_resolved": "4%"}, "mean coordination number": {"bar": "missed, with an error in a change of 13% (15% among films), against a bar of 10% and 69% for predicting no change", "least_change_taken_as_resolved": "17%"}}, "failed": {"Tauc gap, between like materials": "an error in a change of 29%, against a bar of 9% and 24% for predicting no change"}}, "atoms_in_the_cell": {"Ge": 30, "Te": 70}, "density_g_per_cm3": 5.436, "youngs_modulus_gpa": 19.955, "mean_coordination": 2.74, "mean_bond_length_angstrom": 2.721, "formation_energy_ev_per_atom": 0.079, "bulk_modulus_gpa": 16.237, "shear_modulus_gpa": 7.704, "failures": [], "structure_from_the_learned_potential": {"cubic_cell_side_angstrom": 14.835, "positions_angstrom": {"Ge": [[4.431, 12.318, 5.253], [13.752, 3.11, 5.636], [0.56, 11.398, 3.655], [6.679, 0.725, 11.937], [10.375, 0.295, 13.766], [13.289, 13.49, 9.469], [3.457, 8.968, 3.994], [13.282, 4.867, 4.0], [12.776, 2.349, 0.771], [8.106, 7.928, 11.272], [8.193, 2.313, 7.398], [1.64, 10.144, 11.825], [11.928, 6.363, 1.219], [9.692, 9.452, 1.074], [10.332, 11.268, 9.499], [6.969, 5.896, 8.829], [13.569, 10.206, 0.372], [2.563, 5.971, 1.953], [7.125, 10.076, 4.322], [12.843, 11.331, 6.929], [5.141, 6.388, 14.126], [5.009, 0.314, 7.553], [6.292, 4.819, 2.206], [2.601, 14.684, 12.552], [10.071, 3.003, 2.407], [11.222, 7.002, 12.919], [4.105, 2.979, 14.531], [1.338, 0.735, 8.154], [2.419, 11.578, 0.306], [2.756, 7.62, 9.576]], "Te": [[5.42, 11.557, 2.938], [7.692, 8.525, 8.811], [0.961, 9.539, 1.829], [8.337, 8.138, 3.058], [4.879, 7.462, 1.676], [14.384, 4.269, 1.7], [0.185, 11.938, 8.308], [7.013, 10.556, 14.558], [11.643, 9.274, 8.031], [8.929, 4.972, 7.12], [8.597, 12.318, 1.52], [14.62, 4.2, 7.838], [7.57, 2.192, 2.558], [2.713, 5.444, 13.585], [5.783, 8.428, 12.536], [4.406, 1.984, 11.885], [1.25, 13.485, 2.266], [5.609, 2.765, 8.275], [14.188, 9.233, 10.867], [11.673, 0.97, 2.738], [5.866, 11.361, 7.264], [7.355, 13.881, 7.718], [0.254, 7.561, 8.895], [12.895, 11.847, 4.356], [10.055, 8.48, 5.53], [9.446, 6.818, 0.003], [2.316, 3.108, 7.671], [8.517, 1.977, 10.565], [10.303, 14.715, 11.075], [14.293, 0.963, 10.006], [3.594, 5.509, 10.846], [4.174, 0.05, 5.096], [0.56, 1.666, 4.324], [6.048, 13.168, 10.914], [3.243, 14.022, 9.093], [11.275, 13.328, 7.741], [10.342, 9.196, 11.885], [3.948, 6.344, 7.71], [0.674, 12.192, 13.13], [10.691, 5.243, 3.729], [8.003, 11.661, 12.177], [10.616, 3.53, 14.732], [14.229, 7.276, 4.45], [12.213, 12.136, 11.402], [14.043, 4.538, 12.887], [13.324, 12.886, 1.182], [0.202, 14.366, 6.107], [8.414, 5.353, 11.186], [11.295, 3.77, 8.353], [4.327, 0.585, 1.25], [10.676, 12.438, 14.521], [2.203, 10.807, 5.676], [5.509, 8.637, 5.892], [6.458, 5.523, 5.21], [12.096, 8.929, 2.334], [3.844, 3.688, 2.613], [1.575, 1.19, 14.739], [13.649, 7.235, 13.843], [6.601, 4.233, 14.276], [4.452, 13.436, 14.147], [9.247, 11.329, 5.319], [7.728, 0.395, 14.276], [13.797, 1.313, 13.43], [3.399, 10.133, 9.885], [2.773, 8.992, 13.826], [8.171, 14.087, 5.07], [6.503, 2.728, 5.169], [11.45, 4.845, 11.459], [11.472, 1.996, 6.196], [2.103, 6.512, 4.686]]}}, "structure_relaxed_by_dft": {"cubic_cell_side_angstrom": 15.028, "positions_angstrom": {"Ge": [[4.438, 12.431, 5.376], [13.816, 3.117, 5.765], [0.587, 11.662, 3.617], [6.795, 0.665, 11.984], [10.426, 0.246, 13.82], [13.487, 13.522, 9.607], [3.534, 9.077, 4.015], [13.373, 4.892, 4.107], [12.973, 2.374, 0.978], [8.274, 7.823, 11.417], [8.064, 2.207, 7.347], [1.598, 10.277, 11.945], [12.398, 6.938, 1.412], [9.721, 9.591, 0.876], [10.519, 11.271, 9.584], [7.078, 5.765, 9.111], [13.685, 10.679, 0.257], [2.483, 6.154, 1.848], [7.194, 10.205, 4.351], [13.072, 11.46, 6.982], [5.264, 6.49, 14.27], [5.017, 0.23, 7.781], [6.354, 5.149, 2.296], [2.756, 15.026, 12.778], [10.193, 3.174, 2.571], [11.552, 7.0, 13.118], [4.355, 3.072, 14.767], [1.332, 0.714, 8.353], [2.564, 11.473, 0.255], [2.856, 7.752, 9.604]], "Te": [[5.375, 11.649, 3.021], [7.806, 8.4, 8.943], [0.819, 9.791, 1.744], [8.426, 8.334, 2.973], [4.811, 7.706, 1.576], [14.578, 4.343, 1.819], [0.229, 12.036, 8.382], [6.979, 10.653, 14.523], [11.828, 9.335, 7.935], [8.972, 4.802, 7.29], [8.59, 12.415, 1.415], [14.68, 4.172, 7.997], [7.627, 2.477, 2.552], [2.985, 5.374, 13.494], [5.901, 8.441, 12.583], [4.615, 2.091, 12.055], [1.275, 13.739, 2.155], [5.607, 2.668, 8.454], [14.327, 9.472, 10.876], [11.778, 1.122, 3.048], [5.873, 11.405, 7.344], [7.386, 13.995, 7.833], [0.296, 7.498, 9.224], [13.149, 12.176, 4.46], [10.247, 8.709, 5.452], [9.89, 6.78, 0.112], [2.187, 3.139, 7.87], [8.7, 1.849, 10.615], [10.458, 14.757, 11.134], [14.513, 0.79, 10.25], [3.847, 5.634, 10.83], [4.088, 15.001, 5.349], [0.502, 1.691, 4.488], [6.051, 13.27, 11.097], [3.257, 14.202, 9.375], [11.423, 13.377, 7.888], [10.502, 9.121, 11.997], [4.106, 6.493, 7.709], [0.904, 12.399, 13.278], [10.824, 5.479, 3.818], [8.087, 11.748, 12.268], [10.759, 3.428, 0.025], [14.279, 7.332, 4.481], [12.378, 12.143, 11.533], [14.275, 4.475, 13.336], [13.581, 13.3, 1.277], [0.199, 14.563, 6.282], [8.691, 5.263, 11.409], [11.314, 3.708, 8.54], [4.375, 0.652, 1.379], [10.781, 12.704, 14.752], [2.191, 10.923, 5.657], [5.557, 8.728, 5.966], [6.439, 5.593, 5.304], [12.104, 9.572, 2.221], [3.901, 3.941, 2.56], [1.72, 1.333, 0.022], [13.955, 7.449, 13.963], [6.812, 4.419, 14.564], [4.654, 13.821, 14.386], [9.315, 11.574, 5.266], [7.787, 0.18, 14.34], [14.09, 1.487, 13.732], [3.368, 10.278, 9.985], [2.595, 8.947, 13.889], [8.042, 14.231, 5.162], [6.439, 2.827, 5.152], [11.784, 4.784, 11.735], [11.532, 1.964, 6.31], [1.967, 6.622, 4.541]]}}, "run_times": ["melt and quench on a learned NEP in LAMMPS, and an anneal on PET-MAD-S 1.6, 6 runs (100 atoms): 1,001 to 1,338 s each on 4 vCPUs (AMD EPYC).", "r²SCAN+rVV10 relaxation in VASP, 6 runs (100 atoms): 772 to 3,093 s each on 16 vCPUs (AMD EPYC, Intel Xeon).", "r²SCAN response to a field in VASP, with no result, 3 runs: 117 to 7,318 s each on 16 vCPUs (AMD EPYC, Intel Xeon).", "r²SCAN+rVV10 elastic constants in VASP, 6 runs (100 atoms): 783 to 1,484 s each on 16 vCPUs (AMD EPYC, Intel Xeon).", "HSE06 levels in VASP, 4 runs (100 atoms): 168 to 351 s each on 16 vCPUs (AMD EPYC, Intel Xeon).", "r²SCAN optical spectrum in VASP, 4 runs (100 atoms): 658 to 923 s each on 16 vCPUs (AMD EPYC).", "r²SCAN response to a field in VASP (100 atoms): 2,633 s on 16 vCPUs (AMD EPYC).", "r²SCAN+rVV10 force constants in VASP (100 atoms): 912 s on 16 vCPUs (AMD EPYC)."]}